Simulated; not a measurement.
{"formula": "Ni2AuZn8", "space_group": "C2/m", "property": "Bader charges", "method": {"name": "r²SCAN, with Bader's analysis of the density", "program": "our DFT code", "known_error": "In our tests on over 100 crystals, our DFT code's and VASP's mean charges of an element differed by 0.01 e in the median, and by about 0.3 e at most, in perchlorates, where our DFT code's match a calculation with all the electrons."}, "notes": ["Sites are numbered by element in the order of the structure's list, and are given only where an element's atoms differ by 0.05 e or more.", "A Bader charge is not an oxidation state: in a salt it's usually smaller, and in an alloy it also counts how the atoms share the space.", "Our own script averages the atoms' charges, and gives any maximum of the density on a bond between two like atoms of a non-metal or metalloid to those atoms.", "Electrons between the atoms, as in an electride, count as an atom's unless the density has a maximum there.", "The values leave out spin–orbit coupling."], "values": {"mean_charges_e": {"Ni": -0.31, "Au": -0.91, "Zn": 0.19}, "charges_of_unlike_sites_e": {"Zn1": 0.18, "Zn2": 0.15, "Zn3": 0.27, "Zn4": 0.16}, "mean_basin_volumes_Å3": {"Ni": 12.8, "Au": 20.8, "Zn": 12.6}}, "structure": {"cell": {"a": 13.548, "b": 3.751, "c": 6.104, "beta": 108.23}, "sites": [["Ni", "4i", 0.2754, 0, 0.3547], ["Au", "2a", 0, 0, 0], ["Zn", "4i", 0.1068, 0, 0.4653], ["Zn", "4i", 0.1851, 0, 0.9126], ["Zn", "4i", 0.3509, 0, 0.7896], ["Zn", "4i", 0.4516, 0, 0.2796]], "relaxed_in": "r²SCAN", "starting_structure": "a calculated one from the Alexandria database"}, "ground_state": {"method": "r²SCAN", "program": "our DFT code", "energy_above_hull_meV_per_atom": 40, "magnetic_order": "none"}, "run_times": {"this_property": ["Our DFT code, r²SCAN single point with Bader charges (11 atoms, 640 k-points): 22 s on 16 vCPUs (AMD EPYC)."]}}